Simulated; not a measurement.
{"formula": "FeB4O7", "space_group": "P2_1/m", "property": "surface energy and band edges", "of": {"face": "(1 0 1)", "terminations": ["O, with 2 B at 0.72 Å, Fe at 0.91 Å, 4 O at 1.52 Å and 2 O at 2.53 Å beneath it as cut", "O, with 2 B at 0.72 Å, Fe at 0.91 Å, 4 O at 1.52 Å and 2 O at 2.54 Å beneath it as cut"]}, "method": {"name": "r²SCAN+U (U = 2.5 eV on Fe) on a slab", "program": "dft"}, "notes": ["The cut isn't flat, but goes round some atoms.", "The cut breaks 7.1 B–O (1.57 Å) and 7.1 Fe–O (2.07 Å) bonds per nm², for the two new faces together.", "The slab's two sides differ, so its energy and stress are their means, and any pair of numbers is in the order of the terminations.", "In the slab, the orbitals that have a U started from the crystal's own filling. The free atoms were slightly shaken. The outer ions' other fillings weren't searched, and one may lie lower.", "The slab is bare and stoichiometric. A learned potential (PET-OMat) chose its cut and starting positions, from which r²SCAN+U relaxed it.", "The remaining notes are on the crystal's structure and ground state.", "In our tests on oxides, the gap in r²SCAN with a U missed measured ones by 0.5 eV on average, and was about as often too wide as too narrow.", "r²SCAN+U can choose the wrong magnetic order, or give one to a crystal that really has none.", "With a U, an order of the d orbitals can distort a crystal far more than it really does."], "caution": "Some of these results are doubtful; see the notes after them.", "structure": {"cell": {"a": 6.322, "b": 5.188, "c": 6.362, "beta": 117.66}, "sites": [["Fe", "2e", 0.2276, 0.25, 0.2258], ["B", "2e", 0.6847, 0.25, 0.9213], ["B", "2e", 0.9188, 0.25, 0.6817], ["B", "4f", 0.296, 0.5002, 0.7056], ["O", "2e", 0.1922, 0.25, 0.756], ["O", "2e", 0.7569, 0.25, 0.1924], ["O", "2e", 0.913, 0.25, 0.9104], ["O", "4f", 0.1913, 0.5228, 0.452], ["O", "4f", 0.4488, 0.5233, 0.1874]], "relaxed_in": "r²SCAN+U (U = 2.5 eV on Fe)", "starting_structure": "a calculated one from the Materials Project", "slab": {"atoms": 192, "thickness_A": 13.1, "surface_cell": {"a": 10.38, "b": 10.85, "gamma": 90.0}}}, "values": {"mean_surface_energy_J_per_m2": null, "ionisation_energy_eV": null, "electron_affinity_eV": null}, "ground_state": {"method": "r²SCAN+U", "program": "dft", "energy_above_hull_meV_per_atom": 7, "magnetic_order": "antiferromagnetic"}, "notes_on_the_results": {"notes": ["The slab, or the cell that it's set against, may not have kept the crystal's state of spins and orbitals. So its figures are unreliable, and none is given as a value.", "The remaining notes are on the crystal's structure and ground state.", "The crystal's structure is within 0.1 Å of space group Cmcm.", "The crystal's relaxation began in space group Cmcm with 24 atoms in the primitive cell, and didn't keep that symmetry."], "on_the_method": {"known_error": "None applies, since it gives no value."}}, "run_times": {"this_property": ["The learned potential PET-OMat, first guess at the structure, which DFT may not use (48 atoms): 12 s on 4 vCPUs (Intel Xeon).", "The learned potential PET-OMat, screening and relaxations of candidate slabs, 5 runs: from 9 s (at most 96 atoms) to 15 min (at most 200 atoms, 8 faces) on 16 vCPUs, summing to 29 min.", "r²SCAN+U relaxation in a fixed cell, 7 runs (spin-polarised): from 76 s (48 atoms, 32 k-points, 6 steps) to 16 min (96 atoms, 6 k-points, cell with vacuum, 20 steps) on 16 vCPUs (AMD EPYC), summing to 37 min.", "r²SCAN+U relaxation in a fixed cell (192 atoms, 4 k-points, spin-polarised, cell with vacuum, 7 steps): 12 min on 32 vCPUs (AMD EPYC).", "r²SCAN+U single point, 10 runs (spin-polarised): from 24 s (48 atoms, 40 k-points) to 2.5 min (192 atoms, 4 k-points, cell with vacuum) on 16 vCPUs (AMD EPYC), summing to 11 min.", "r²SCAN+U single point with band energies, 4 runs (spin-polarised): from 13 s (48 atoms, 18 k-points, bands at 1 k-point) to 4.4 min (144 atoms, 8 k-points, bands at 17 k-points, cell with vacuum) on 16 vCPUs (AMD EPYC), summing to 8.9 min.", "HSE06 single point with band energies (48 atoms, 18 k-points, bands at 1 k-point, spin-polarised): 1.8 min on 16 vCPUs (AMD EPYC).", "HSE06 single point, with its SCF unconverged, 3 runs (96 atoms, 4 k-points, spin-polarised, cell with vacuum): 14 to 28 min each on 16 vCPUs (AMD EPYC), summing to 59 min.", "HSE06 single point, unfinished (96 atoms, 4 k-points, spin-polarised, cell with vacuum): 15 h on 16 vCPUs (AMD EPYC).", "Together these used 286 vCPU-hours.", "These runs were for 3 cuts of its faces together."]}}